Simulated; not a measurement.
{"formula": "LaMg2Zn2Ga2", "space_group": "R-3m", "property": "plasma frequency and Fermi velocity", "method": {"name": "r²SCAN", "program": "The DFT code and BoltzTraP2 26.3.1", "known_error": "In our tests on 28 metals, its plasma frequencies missed the measured ones by 13% in the median and were mostly too high, most of all in the magnets Fe and FeSn, at 1.7 and 2.6 times the measured."}, "notes": ["BoltzTraP2 interpolated the bands from 144 irreducible k-points. The sums over the Fermi surface are at 300 K, without spin–orbit coupling. The plasma frequency is Drude's, unscreened. All electrons are taken to have one mean free path λ, which isn't calculated. Correlations that make electrons heavier are left out."], "values": {"plasma_frequency_eV": 3.89, "rms_fermi_velocity_1e5_m_per_s": 7.4, "resistivity_times_mean_free_path_1e-16_ohm_m2": 24.4, "lowest_plasma_frequency_eV": 3.13, "highest_plasma_frequency_eV": 4.22, "resistivity_times_mean_free_path_along_best_axis_1e-16_ohm_m2": 21.0, "resistivity_times_mean_free_path_along_worst_axis_1e-16_ohm_m2": 36.3}, "structure": {"cell": {"a": 4.391, "c": 25.745}, "sites": [["La", "3a", 0, 0, 0], ["Mg", "6c", 0, 0, 0.1358], ["Zn", "6c", 0, 0, 0.4153], ["Ga", "6c", 0, 0, 0.2515]], "relaxed_in": "r²SCAN", "starting_structure": "a calculated one from the Alexandria database"}, "ground_state": {"method": "r²SCAN", "program": "dft", "energy_above_hull_meV_per_atom": 21, "magnetic_order": "none"}, "notes_on_the_results": {"notes": ["The plasma frequency is 4.22 eV in the ab plane and 3.13 along c, with a root mean square of 3.89. On their own k-mesh, these sums have 0.22 states per eV and atom at the Fermi level.", "The resistivity times λ is 21.0 × 10⁻¹⁶ Ω m² in the ab plane and 36.3 along c, with a harmonic mean of 24.4."]}, "run_times": {"this_property": ["r²SCAN single point with band energies, 2 runs (7 atoms, 392 k-points): 12 s (bands at 66 k-points) and 16 s (bands at 144 k-points) on 4 vCPUs (AMD EPYC).", "r²SCAN single point with band energies (7 atoms, 392 k-points, bands at 320 k-points): 9 s on 16 vCPUs (AMD EPYC).", "BoltzTraP2, band interpolation and Boltzmann transport, 2 runs (7 atoms, 7 bands): 7 s (66 irreducible k-points) and 8 s (144 irreducible k-points) on 4 vCPUs (Intel Xeon).", "Together these used 5.3 vCPU-minutes."]}}